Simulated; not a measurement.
{"formula": "Sr2AgAuBi2", "space_group": "P3m1", "property": "band gap", "method": {"name": "HSE06, without phonons or spin–orbit coupling, but for the values that name the coupling", "program": "dft", "known_error": "In our tests HSE06 closed several narrow gaps, of up to 0.3 eV, and an optical one of 0.75 eV. A zero can also be false where the real crystal has a lower symmetry."}, "values": {"band_gap_eV": 0.0, "band_gap_with_spin_orbit_eV": 0.0}, "structure": {"cell": {"a": 4.851, "c": 8.612}, "sites": [["Sr", "1a", 0, 0, 0], ["Sr", "1a", 0, 0, 0.4979], ["Ag", "1b", "1/3", "2/3", 0.7288], ["Au", "1c", "2/3", "1/3", 0.2293], ["Bi", "1b", "1/3", "2/3", 0.2612], ["Bi", "1c", "2/3", "1/3", 0.7586]], "relaxed_in": "r²SCAN+rVV10", "starting_structure": "a calculated one from the Open Quantum Materials Database"}, "ground_state": {"method": "r²SCAN+rVV10", "program": "dft", "energy_above_hull_meV_per_atom": 0, "band_gap_eV": 0.0, "band_gap_with_spin_orbit_eV": 0.0, "magnetic_order": "none"}, "notes_on_the_results": {"notes": ["The valence and conduction bands overlap, by at least 0.58 eV.", "When HSE06 is made self-consistent with spin–orbit coupling, any gap is still under 0.05 eV."]}, "run_times": {"this_property": ["HSE06 single point with band energies (6 atoms, 144 k-points, bands at 3 k-points): 43 s on 16 vCPUs (AMD EPYC).", "HSE06+SOC single point with band energies (6 atoms, 144 k-points, bands at 1 k-point): 2.3 min on 32 vCPUs (AMD EPYC).", "Together these used 84 vCPU-minutes."]}}